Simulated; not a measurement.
{"formula": "Ba8SrB6N12", "space_group": "Pm-3m", "property": "band gap", "method": {"name": "HSE06, without phonons or spin–orbit coupling, but for the values that name the coupling", "program": "dft", "known_error": "In our tests on 150 semiconductors to which it gave 1 to 4 eV, HSE06 missed the measured gap by 0.3 eV on average, and was up to about 1 eV too narrow in ionic ones."}, "notes": ["Whether the gap is direct is left open, since the calculated cell is nearly 2 copies of a smaller one, whose bands it folds together.", "In our tests on 16 gaps under 4 eV, HSE06 with the coupling was 0.2 eV narrower than measured on average, and it can be 1 eV narrower in an ionic crystal."], "values": {"band_gap_eV": 3.21, "gap_type": null, "least_direct_gap_eV": null, "band_gap_with_spin_orbit_eV": 3.15}, "structure": {"cell": {"a": 7.973}, "sites": [["Ba", "8g", 0.2619, 0.2619, 0.2619], ["Sr", "1a", 0, 0, 0], ["B", "3c", 0, 0.5, 0.5], ["B", "3d", 0.5, 0, 0], ["N", "6e", 0.3306, 0, 0], ["N", "6f", 0.1681, 0.5, 0.5]], "relaxed_in": "r²SCAN", "starting_structure": "a calculated one from the Materials Project"}, "ground_state": {"method": "r²SCAN", "program": "dft", "energy_above_hull_meV_per_atom": 0, "band_gap_eV": 2.61, "magnetic_order": "none"}, "notes_on_the_results": {"notes": ["The gap with spin–orbit coupling is HSE06's, less the 0.06 eV that the coupling takes from the gap in r²SCAN on this structure."]}, "run_times": {"this_property": ["HSE06 single point with band energies (27 atoms, 3×3×3 k-mesh, bands at 3 k-points): 37 s on 16 vCPUs (AMD EPYC).", "r²SCAN+SOC single point with band energies (27 atoms, 3×3×3 k-mesh, with a search for the band edges over many further k-points): 18 s on 16 vCPUs (AMD EPYC).", "Together these used 15 vCPU-minutes.", "Of these, the runs added for a study of the band edges with spin–orbit coupling (methods run: r²SCAN+SOC) used 4.8 vCPU-minutes.", "A calculation may also rest on runs that weren't added for it."]}}